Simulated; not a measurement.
{"formula": "LaZr9O20", "space_group": "P1", "property": "Bader charges", "method": {"name": "r²SCAN, with Bader's analysis of the density", "program": "our DFT code", "known_error": "In our tests on over 100 crystals, our DFT code's and VASP's mean charges of an element differed by 0.01 e in the median, and by about 0.3 e at most, in perchlorates, where our DFT code's match a calculation with all the electrons."}, "notes": ["Sites are numbered by element in the order of the structure's list, and are given only where an element's atoms differ by 0.05 e or more.", "A Bader charge is not an oxidation state: in a salt it's usually smaller, and in an alloy it also counts how the atoms share the space.", "Our own script averages the atoms' charges, and gives any maximum of the density on a bond between two like atoms of a non-metal or metalloid to those atoms.", "The remaining notes are on the crystal's structure and ground state.", "Where the moments lie on non-metals, the gap in r²SCAN can be far narrower than a hybrid functional's.", "r²SCAN can choose the wrong magnetic order, or give one to a crystal that really has none."], "caution": "The crystal's structure or ground state is in some doubt; see the notes after the results.", "values": {"mean_charges_e": {"La": 2.17, "Zr": 2.69, "O": -1.32}, "charges_of_unlike_sites_e": {"O1": -1.37, "O2": -1.34, "O3": -1.22, "O4": -1.34, "O5": -1.35, "O6": -1.33, "O7": -0.95, "O8": -1.36, "O9": -1.35, "O10": -1.33, "O11": -1.33, "O12": -1.36, "O13": -1.35, "O14": -1.26, "O15": -1.34, "O16": -1.36, "O17": -1.36, "O18": -1.32, "O19": -1.36, "O20": -1.35}, "mean_basin_volumes_Å3": {"La": 16.7, "Zr": 10.1, "O": 12.4}}, "structure": {"cell": {"a": 6.369, "b": 7.333, "c": 8.425, "alpha": 75.19, "beta": 77.26, "gamma": 71.09}, "sites": [["La", "1a", -0.0005, -0.0017, 0.0002], ["Zr", "1a", 0.1982, 0.3097, 0.6034], ["Zr", "1a", 0.2042, 0.8151, 0.6034], ["Zr", "1a", 0.3876, 0.1026, 0.2209], ["Zr", "1a", 0.4182, 0.6161, 0.2086], ["Zr", "1a", 0.5881, 0.9139, 0.8062], ["Zr", "1a", 0.6098, 0.4273, 0.7934], ["Zr", "1a", 0.794, 0.7022, 0.4175], ["Zr", "1a", 0.804, 0.2099, 0.4014], ["Zr", "1a", 0.9769, 0.5021, 0.0102], ["O", "1a", 0.0221, 0.2074, 0.1708], ["O", "1a", 0.133, 0.5645, 0.4226], ["O", "1a", 0.1518, 0.6472, 0.0929], ["O", "1a", 0.1806, 0.1349, 0.4433], ["O", "1a", 0.2421, 0.9838, 0.7498], ["O", "1a", 0.3171, 0.5166, 0.6894], ["O", "1a", 0.3432, 0.3542, 0.0059], ["O", "1a", 0.3996, 0.9186, 0.052], ["O", "1a", 0.4083, 0.7928, 0.3716], ["O", "1a", 0.5124, 0.3152, 0.283], ["O", "1a", 0.5332, 0.1593, 0.6024], ["O", "1a", 0.5982, 0.7265, 0.6439], ["O", "1a", 0.6222, 0.5825, 0.9652], ["O", "1a", 0.6679, 0.1326, 0.8807], ["O", "1a", 0.7227, 0.9593, 0.2451], ["O", "1a", 0.7698, 0.547, 0.2409], ["O", "1a", 0.8138, 0.3868, 0.5571], ["O", "1a", 0.9165, 0.9131, 0.5008], ["O", "1a", 0.9274, 0.7721, 0.8309], ["O", "1a", 0.9814, 0.3438, 0.8278]], "relaxed_in": "r²SCAN", "starting_structure": "a calculated one from the Alexandria database"}, "ground_state": {"method": "r²SCAN", "program": "our DFT code", "energy_above_hull_meV_per_atom": 80, "magnetic_order": "ferromagnetic", "kind_of_order_is_decided_in_this_method": false}, "notes_on_the_results": {"notes": ["The remaining notes are on the crystal's structure and ground state.", "Learned potentials relaxed some other structures of this formula and put them higher, and DFT didn't calculate them, so one may still be lower.", "The magnetic order is undecided, since the lowest states are too close to rank with confidence.", "The gap depends on the order: in r²SCAN and on the same k-points, another state, with opposed spins and no net moment, has a gap that is 0.07 eV wider."]}, "run_times": {"this_property": ["Our DFT code, r²SCAN single point with Bader charges (30 atoms, 120 k-points, spin-polarised): 1.7 min on 16 vCPUs (AMD EPYC)."]}}